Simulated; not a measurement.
{"material": "amorphous Si₇₆C₂₄ at 2.525 g/cm³", "family": "covalent amorphous films", "design": {"base": "Si", "second": "C", "second_percent": 24, "third": null, "third_percent": 0, "fourth": null, "fourth_percent": 0, "packing": 104}, "nominal_atomic_percent": {"C": 24.0, "Si": 76.0}, "method": "One cell of this glass, which learned potentials quenched from the melt and DFT then relaxed. One cell's values scatter about the glass's. Springs hindered gas molecules from forming while it was hot, and where there is Si they also hinder any O from bonding to C or H. The density is an input. So fast a quench leaves far more dangling bonds than a real film has, and the composition may really crystallise or unmix. VASP then calculated the cells in r²SCAN+rVV10 at one k-point, without spin. A cell counts as relaxed if no force is over 0.15 eV/Å. A learned potential proposes how the ions follow a strain or a field, and directions in which it slides are pinned. That can leave one cell's modulus a fifth too high. The moduli are Voigt's averages, an upper bound. Neighbours are counted within 0.4 Å of the sum of their covalent radii but not across four-membered rings, and their means are over the atoms other than hydrogen. The mean bond length averages each kind of bond's median, and leaves out bonds to hydrogen. The formation energy is from the elements' crystals and molecules, whose runs had their own cutoff and k-meshes, with no correction. The electrons' responses are plain r²SCAN's. The spectrum is of independent electrons on a finer mesh, with the empty bands raised by HSE06's shift. The index is at 633 nm, from ε∞ in a finite field, with that spectrum's dispersion. A defect's absorption can pull a cell's index below √ε∞.", "check_against_measurements": {"summary": "Against measurements on deposited films, at their measured densities, this method's mean error, and its root-mean-square error in a change, were: Young's modulus 15% high and 31% (9 cases, and 4 with no value); index 31% high and 76% (10 cases, and 7 with no value); dielectric constant κ 4% low and 23% (13 cases, and 1 with no value). Over amorphous materials of all sorts, they were 1% high and 2% for 50 bond lengths, and 1% high and 13% for 53 coordination numbers. The index did no better than predicting no change. No formation energy or thermal conductivity was compared.", "properties": {"Young's modulus": {"bar": "missed, with an error in a change of 31%, against a bar of 22% and 143% for predicting no change", "least_change_taken_as_resolved": "37%"}, "dielectric constant κ": {"bar": "missed, with an error in a change of 23%, against a bar of 15% and 40% for predicting no change", "least_change_taken_as_resolved": "27%"}, "mean bond length": {"bar": "missed, with an error in a change of 2.7% among films, against a bar of 2% and 22% for predicting no change", "least_change_taken_as_resolved": "4%"}, "mean coordination number": {"bar": "missed, with an error in a change of 13% (15% among films), against a bar of 10% and 69% for predicting no change", "least_change_taken_as_resolved": "17%"}}, "failed": {"refractive index": "an error in a change of 76%, against a bar of 3.5% and 18% for predicting no change"}}, "atoms_in_the_cell": {"C": 24, "Si": 76}, "density_g_per_cm3": 2.525, "youngs_modulus_gpa": 166.563, "mean_coordination": 3.98, "mean_bond_length_angstrom": 2.155, "formation_energy_ev_per_atom": 0.227, "pressure_gpa": -3.214, "static_dielectric_constant": 18.104, "refractive_index": 3.992, "bulk_modulus_gpa": 94.477, "shear_modulus_gpa": 69.047, "electronic_dielectric_constant": 14.58, "hse06_gap_between_levels_at_gamma_ev": 0.774, "failures": [], "structure_from_the_learned_potential": {"cubic_cell_side_angstrom": 11.68, "positions_angstrom": {"C": [[0.969, 0.042, 2.471], [11.433, 3.425, 5.63], [3.248, 9.178, 6.727], [10.757, 6.205, 3.79], [3.559, 1.039, 3.63], [2.888, 8.377, 9.712], [9.62, 10.076, 9.971], [4.542, 5.2, 8.342], [3.437, 11.526, 0.675], [1.837, 4.989, 4.738], [2.963, 9.774, 3.44], [10.002, 8.742, 5.345], [2.498, 7.652, 1.173], [1.489, 11.364, 5.638], [0.888, 10.174, 11.348], [1.28, 8.065, 4.586], [0.384, 9.431, 8.092], [11.56, 8.763, 2.234], [1.75, 3.664, 7.653], [8.992, 8.042, 0.514], [1.876, 6.694, 7.272], [0.075, 7.677, 10.79], [4.004, 7.153, 4.766], [9.969, 11.199, 1.127]], "Si": [[6.99, 3.143, 8.638], [9.077, 11.4, 2.834], [6.538, 5.23, 0.129], [2.943, 4.7, 3.2], [10.002, 10.583, 4.84], [4.67, 10.149, 0.15], [6.761, 7.996, 9.447], [8.602, 9.307, 8.535], [2.1, 8.402, 8.042], [0.833, 1.995, 11.148], [4.933, 1.351, 4.953], [2.064, 11.606, 11.011], [9.077, 0.576, 6.235], [9.592, 5.006, 10.333], [9.012, 4.337, 8.139], [7.385, 3.327, 1.209], [0.83, 11.213, 7.456], [2.278, 6.69, 5.379], [2.636, 1.208, 5.312], [11.643, 6.007, 9.854], [1.795, 8.402, 11.2], [11.191, 8.019, 4.05], [6.413, 9.25, 4.941], [4.55, 9.167, 9.727], [11.302, 3.33, 7.492], [4.329, 8.119, 1.29], [8.326, 7.689, 5.332], [8.864, 6.099, 3.609], [10.856, 2.291, 4.3], [7.701, 3.792, 3.571], [1.719, 8.481, 2.724], [10.817, 7.588, 0.809], [11.421, 9.424, 9.966], [5.06, 3.582, 7.297], [3.584, 3.084, 10.492], [6.242, 4.453, 5.319], [8.633, 1.686, 4.175], [2.675, 0.198, 8.717], [5.716, 6.622, 7.849], [1.997, 5.812, 1.331], [10.774, 1.056, 7.815], [7.664, 5.846, 6.742], [3.086, 2.453, 8.272], [5.913, 6.578, 1.864], [3.237, 2.482, 2.485], [5.385, 4.42, 9.897], [7.321, 1.048, 9.582], [1.658, 3.397, 5.774], [2.229, 9.687, 5.183], [11.067, 3.38, 2.185], [7.316, 9.905, 2.854], [2.594, 5.277, 8.271], [9.574, 0.295, 9.675], [6.535, 1.329, 0.209], [2.84, 11.375, 2.535], [1.089, 1.838, 1.753], [11.426, 5.683, 2.092], [1.711, 4.526, 10.875], [4.219, 10.436, 7.731], [8.144, 6.786, 10.992], [9.553, 3.239, 0.393], [0.002, 10.473, 1.403], [4.423, 8.613, 3.583], [4.685, 8.032, 6.235], [5.772, 11.157, 6.167], [6.799, 10.758, 0.752], [8.922, 9.922, 0.045], [0.001, 6.349, 7.357], [8.001, 7.743, 2.1], [4.908, 5.764, 3.903], [7.509, 11.288, 7.667], [0.245, 0.131, 4.26], [11.622, 5.207, 5.133], [10.333, 1.087, 11.652], [4.227, 1.59, 0.521], [10.577, 8.507, 7.19]]}}, "structure_relaxed_by_dft": {"cubic_cell_side_angstrom": 11.68, "positions_angstrom": {"C": [[0.964, 0.058, 2.484], [11.411, 3.415, 5.628], [3.233, 9.175, 6.731], [10.739, 6.215, 3.804], [3.566, 1.046, 3.651], [2.882, 8.36, 9.713], [9.623, 10.094, 9.959], [4.554, 5.209, 8.306], [3.445, 11.525, 0.687], [1.842, 4.981, 4.725], [2.941, 9.784, 3.451], [9.962, 8.76, 5.34], [2.498, 7.654, 1.183], [1.498, 11.393, 5.651], [0.891, 10.183, 11.356], [1.258, 8.084, 4.604], [0.381, 9.425, 8.087], [11.544, 8.769, 2.243], [1.77, 3.657, 7.64], [8.989, 8.044, 0.514], [1.864, 6.699, 7.248], [0.065, 7.688, 10.797], [3.995, 7.16, 4.752], [9.967, 11.229, 1.117]], "Si": [[6.992, 3.13, 8.652], [9.078, 11.425, 2.844], [6.548, 5.249, 0.119], [2.966, 4.693, 3.19], [9.982, 10.609, 4.845], [4.667, 10.149, 0.151], [6.772, 8.013, 9.463], [8.603, 9.296, 8.529], [2.087, 8.396, 8.041], [0.858, 1.97, 11.191], [4.993, 1.279, 4.931], [2.087, 11.602, 11.005], [9.056, 0.588, 6.254], [9.627, 4.997, 10.376], [9.003, 4.348, 8.182], [7.359, 3.312, 1.196], [0.847, 11.215, 7.472], [2.269, 6.697, 5.354], [2.689, 1.212, 5.336], [11.67, 6.015, 9.871], [1.79, 8.413, 11.206], [11.167, 8.035, 4.061], [6.403, 9.268, 4.861], [4.548, 9.159, 9.74], [11.293, 3.331, 7.492], [4.336, 8.123, 1.295], [8.285, 7.703, 5.301], [8.841, 6.101, 3.601], [10.814, 2.281, 4.303], [7.689, 3.777, 3.566], [1.696, 8.486, 2.737], [10.807, 7.59, 0.817], [11.423, 9.436, 9.967], [5.083, 3.534, 7.265], [3.589, 3.104, 10.492], [6.229, 4.434, 5.308], [8.575, 1.663, 4.198], [2.71, 0.187, 8.728], [5.75, 6.646, 7.838], [1.984, 5.804, 1.355], [10.78, 1.062, 7.814], [7.678, 5.841, 6.723], [3.112, 2.442, 8.271], [5.91, 6.584, 1.858], [3.269, 2.486, 2.49], [5.4, 4.441, 9.896], [7.345, 1.022, 9.568], [1.646, 3.381, 5.743], [2.218, 9.701, 5.195], [11.081, 3.391, 2.226], [7.36, 9.898, 2.823], [2.644, 5.273, 8.115], [9.604, 0.319, 9.671], [6.541, 1.304, 0.188], [2.832, 11.387, 2.544], [1.107, 1.87, 1.794], [11.442, 5.687, 2.111], [1.653, 4.422, 10.983], [4.221, 10.422, 7.745], [8.169, 6.777, 10.97], [9.544, 3.247, 0.445], [0.001, 10.494, 1.404], [4.41, 8.644, 3.577], [4.661, 8.058, 6.22], [5.765, 11.093, 6.178], [6.8, 10.73, 0.72], [8.92, 9.925, 0.026], [11.65, 6.347, 7.354], [7.99, 7.724, 2.095], [4.924, 5.774, 3.9], [7.498, 11.259, 7.66], [0.236, 0.133, 4.282], [11.617, 5.195, 5.115], [10.329, 1.115, 11.646], [4.241, 1.596, 0.511], [10.564, 8.51, 7.195]]}}, "run_times": ["melt and quenches on learned NEPs in LAMMPS, and an anneal on PET-MAD-S 1.6, 6 runs (100 atoms): 3,914 to 5,469 s each on 4 vCPUs (AMD EPYC).", "r²SCAN+rVV10 relaxation in VASP, 6 runs (100 atoms): 258 to 940 s each on 16 vCPUs (AMD EPYC, Intel Xeon).", "r²SCAN response to a field in VASP, 3 runs (100 atoms): 958 to 3,242 s each on 16 vCPUs (AMD EPYC, Intel Xeon).", "r²SCAN+rVV10 force constants in VASP, 3 runs (100 atoms): 370 to 1,051 s each on 16 vCPUs (AMD EPYC, Intel Xeon).", "r²SCAN+rVV10 elastic constants in VASP, 6 runs (100 atoms): 897 to 1,772 s each on 16 vCPUs (AMD EPYC).", "HSE06 levels in VASP, 4 runs (100 atoms): 79 to 142 s each on 16 vCPUs (AMD EPYC, Intel Xeon).", "r²SCAN optical spectrum in VASP, 4 runs (100 atoms): 421 to 785 s each on 16 vCPUs (AMD EPYC).", "r²SCAN response to a field in VASP, with no result: 103 s on 16 vCPUs (AMD EPYC)."]}